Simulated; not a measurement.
{"formula": "TlCd(NO2)3", "space_group": "R3", "property": "band gap under pressure", "method": {"name": "r²SCAN, from cells of slightly less and more volume with the shape and atoms relaxed, at 0 K", "program": "dft", "known_error": "In our tests of r²SCAN on nine mostly stiff crystals without moments, the gap's dE/d ln V was on average 1.0 eV from the measured one and its dE/dP 7 meV per GPa, though a soft crystal's error per GPa can be many times that."}, "notes": ["The slopes leave out spin–orbit coupling, which can change them.", "The remaining notes are on the crystal's structure and ground state.", "The gap of an oxide of Zn, Cd, In or tetravalent Sn in r²SCAN is often half the real one.", "With spin–orbit coupling a gap in r²SCAN is usually too narrow, so it needn't be nearer the real one than the gap without."], "caution": "The crystal's structure or ground state is in some doubt; see the notes after the results.", "structure": {"cell": {"a": 7.615, "c": 9.151}, "sites": [["Tl", "3a", 0, 0, 0], ["Cd", "3a", 0, 0, 0.4758], ["N", "9b", 0.1699, 0.7814, 0.32], ["O", "9b", 0.0013, 0.7671, 0.2945], ["O", "9b", 0.1119, 0.3764, 0.4265]], "relaxed_in": "r²SCAN", "starting_structure": "a calculated one from the Materials Project"}, "values": {"gap_slope_with_pressure_meV_per_GPa": -50.5, "gap_slope_with_log_volume_eV": 1.86, "least_direct_gap_slope_with_log_volume_eV": 1.92, "hydrostatic_bulk_modulus_GPa": 36.7}, "ground_state": {"method": "r²SCAN", "program": "dft", "energy_above_hull_meV_per_atom": 106, "band_gap_eV": 2.47, "band_gap_with_spin_orbit_eV": 2.33, "magnetic_order": "none"}, "notes_on_the_results": {"notes": ["With 2% less and more volume (steps of 0.02 in ln V), and the shape and atoms relaxed, the pressure changes by +0.77 and −0.70 GPa, which is a bulk modulus of 36.7 GPa. Each 1% of volume changes a by 0.31% and c by 0.39%.", "The r²SCAN gap changes by −37 meV when squeezed and by +37 meV when stretched, so dE/d ln V is 1.86 eV and dE/dP is −50.5 meV per GPa.", "The least direct gap changes by −39 meV when squeezed and by +38 meV when stretched, so its dE/d ln V is 1.92 eV and its dE/dP is −52.1 meV per GPa.", "The remaining notes are on the crystal's structure and ground state.", "Learned potentials relaxed some other structures of this formula and put them higher, and DFT didn't calculate them, so one may still be lower."]}, "run_times": {"this_property": ["r²SCAN relaxation in a fixed cell, 5 runs (11 atoms, 250 k-points): from 9 s (2 steps) to 17 s (7 steps) on 16 vCPUs (AMD EPYC), summing to 62 s.", "r²SCAN single point with band energies, 3 runs (11 atoms, 54 k-points, bands at 28 k-points): 9 s each on 4 vCPUs (AMD EPYC), summing to 27 s.", "Together these used 18 vCPU-minutes."]}}